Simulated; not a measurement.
{"formula": "LiCaUF8", "space_group": "I-4", "property": "magnetic ground state among collinear orders", "method": {"name": "r²SCAN+U (U = 1 eV on uranium)", "program": "dft", "known_error": "On oxides and halides of Ce and uranium we have tested it on only two measured magnets, which are too few to give its error."}, "notes": ["The moments are spins alone, and a site's is that within a sphere whose radius is about 0.4 of its atom's shortest bond.", "The values with spin–orbit coupling rest on a further run, with no atom moved and the spins started along c. All the others leave it out.", "The moments on uranium are the spins alone, without the orbital moment, which opposes the spin and is usually as large or larger. The real moments on uranium, and their order, may be quite different, or they may vanish.", "In our tests on UO₂, CeO₂ and CeF₃, the gap in r²SCAN+U was about 1 to 3 eV too narrow (against the measured gaps in Chen and Kaltsoyannis, J. Phys. Chem. C 126, 11426, 2022; Lukens et al., Chemical Science, 2023; and Itoh et al., Journal of Luminescence, 2009).", "With spin–orbit coupling a gap in r²SCAN+U is usually too narrow, so it needn't be nearer the real one than the gap without."], "caution": "Some of these results are doubtful; see the notes after them.", "values": {"magnetic_order": "ferromagnetic", "kind_of_order_is_decided_in_this_method": false, "net_moment_μB_per_formula_unit": 1.0, "magnetisation_T": 0.078, "site_moments_μB": {"U": 0.87}, "with_spin_orbit": {"sizes_of_spin_moments_μB": {"U": 0.77}, "net_spin_moment_μB_per_formula_unit": 0.9}, "without_it_on_the_same_k_points": {"sizes_of_spin_moments_μB": {"U": 0.87}, "net_spin_moment_μB_per_formula_unit": 1.0}}, "structure": {"cell": {"a": 5.246, "c": 10.842}, "sites": [["Li", "2a", 0, 0, 0], ["Ca", "2c", 0, 0.5, 0.25], ["U", "2b", 0, 0, 0.5], ["F", "8g", 0.1654, 0.2027, 0.6556], ["F", "8g", 0.1743, 0.722, 0.0738]], "relaxed_in": "r²SCAN+U (U = 1 eV on uranium)", "starting_structure": "a calculated one from the Materials Project"}, "ground_state": {"method": "r²SCAN+U", "program": "dft", "energy_above_hull_meV_per_atom": 56}, "notes_on_the_results": {"notes": ["The lowest orders that were compared lie within 1 meV per magnetic atom of each other, so in this method the crystal would order only below about 10 K, if at all, unless other pairs of spins couple more strongly.", "The magnetic order is undecided, since the lowest states are too close to rank with confidence. One of them has opposed spins and no net moment, and the values are for another.", "This is the lowest state found from five collinear starts. With the full k-points, and relaxed only where that promised a gain, the best other state, in which the share of U–U pairs that are opposed is all at 5.25 Å and half at 6.57 Å, lies within 0.1 meV per U of it.", "The electrons with a U may settle in several states, and this is the lowest that a search found in this cell."]}}